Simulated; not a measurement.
{"formula": "CaAl2SiN4", "space_group": "Pmn2_1", "property": "Raman spectrum", "method": {"name": "harmonic modes at Γ, from force constants, Born charges and Raman tensors by perturbation theory in r²SCAN, with Placzek's formula for a powder's areas at 532 nm and 300 K, off resonance", "program": "The DFT code for the Raman tensors for the vibrations, the Born charges and the permittivity for the crystal's structure, with our own scripts for the modes, their symmetries and their areas", "known_error": "In our tests on 40 insulators, half of 110 measured Raman lines were met within 1.4%, and nine in ten within 7%; the line of largest area was the one that is measured strongest in 8 of 10 crystals (whose spectra we took from memory), and no efficiency was set against a measured one."}, "notes": ["Strongest means of largest area. Widths aren't calculated, and a narrow line may stand taller.", "Only a few kinds of bond are examined in naming a mode's motion, so it may also stretch others.", "Stability away from Γ wasn't calculated.", "The remaining notes are on the crystal's structure and ground state.", "The gap in r²SCAN is typically 20 to 30% too narrow, by our tests."], "caution": "Some of these results are doubtful; see the notes after them.", "values": {"lines_allowed_by_symmetry": 45, "strongest_line_cm-1": 497, "strongest_line_percent_of_area": 12, "strongest_line_efficiency_1e-9_per_cm_per_sr": 15, "total_efficiency_1e-9_per_cm_per_sr": 130, "lines": [{"frequency_cm-1": 179, "symmetry": "A1", "area_percent_of_strongest": 11, "kinetic_energy_and_motion": "Ca 71%"}, {"frequency_cm-1": 181, "symmetry": "A2", "area_percent_of_strongest": "<1", "kinetic_energy_and_motion": "Ca 62%, N 28%"}, {"frequency_cm-1": 203, "symmetry": "B2", "area_percent_of_strongest": "<1", "kinetic_energy_and_motion": "Ca 90%"}, {"frequency_cm-1": 234, "symmetry": "A2", "area_percent_of_strongest": 2, "kinetic_energy_and_motion": "Al 69%, N 31%"}, {"frequency_cm-1": 262, "symmetry": "B1", "area_percent_of_strongest": 46, "kinetic_energy_and_motion": "Ca 36%, Al 33%, N 28%"}, {"frequency_cm-1": 263, "symmetry": "A1", "area_percent_of_strongest": 52, "kinetic_energy_and_motion": "Ca 73%"}, {"frequency_cm-1": 267, "symmetry": "B2", "area_percent_of_strongest": 20, "kinetic_energy_and_motion": "Ca 60%, N 16%"}, {"frequency_cm-1": 303, "symmetry": "A1", "area_percent_of_strongest": 40, "kinetic_energy_and_motion": "Si 38%, N 26%, Al 19%"}, {"frequency_cm-1": 316, "symmetry": "A2", "area_percent_of_strongest": "<1", "kinetic_energy_and_motion": "Al 76%, N 18%"}, {"frequency_cm-1": 316, "symmetry": "B2", "area_percent_of_strongest": 10, "kinetic_energy_and_motion": "Si 37%, N 28%, Al 22%"}, {"frequency_cm-1": 330, "symmetry": "B1", "area_percent_of_strongest": 8, "kinetic_energy_and_motion": "Al 67%, Ca 21%"}, {"frequency_cm-1": 378, "symmetry": "A2", "area_percent_of_strongest": 28, "kinetic_energy_and_motion": "Al 36%, Si 33%, N 26%"}, {"frequency_cm-1": 382, "symmetry": "B2", "area_percent_of_strongest": 6, "kinetic_energy_and_motion": "N 69%, Al 23%"}, {"frequency_cm-1": 393, "symmetry": "A1", "area_percent_of_strongest": 23, "kinetic_energy_and_motion": "Al 47%, N 36%"}, {"frequency_cm-1": 414, "symmetry": "A2", "area_percent_of_strongest": 3, "kinetic_energy_and_motion": "Al 53%, N 24%, Si 15%"}, {"frequency_cm-1": 416, "symmetry": "B1", "area_percent_of_strongest": "<1", "kinetic_energy_and_motion": "Al 71%, Si 18%"}, {"frequency_cm-1": 428, "symmetry": "A1", "area_percent_of_strongest": 36, "kinetic_energy_and_motion": "Al 56%, N 37%"}, {"frequency_cm-1": 445, "symmetry": "B2", "area_percent_of_strongest": 4, "kinetic_energy_and_motion": "Al 63%, N 31%"}, {"frequency_cm-1": 453, "symmetry": "B1", "area_percent_of_strongest": 1, "kinetic_energy_and_motion": "N 37%, Al 37%, Ca 16%"}, {"frequency_cm-1": 467, "symmetry": "A1", "area_percent_of_strongest": 4, "kinetic_energy_and_motion": "N 52%, Al 34%"}, {"frequency_cm-1": 497, "symmetry": "A2", "area_percent_of_strongest": 100, "kinetic_energy_and_motion": "N 69%, Ca 20%"}, {"frequency_cm-1": 501, "symmetry": "A1", "area_percent_of_strongest": 79, "kinetic_energy_and_motion": "N 40%, Si 30%, Al 29%"}, {"frequency_cm-1": 504, "symmetry": "B2", "area_percent_of_strongest": 12, "kinetic_energy_and_motion": "N 53%, Al 40%"}, {"frequency_cm-1": 521, "symmetry": "B1", "area_percent_of_strongest": 4, "kinetic_energy_and_motion": "N 83%"}, {"frequency_cm-1": 538, "symmetry": "B2", "area_percent_of_strongest": 2, "kinetic_energy_and_motion": "Al 35%, N 32%, Si 31%"}, {"frequency_cm-1": 538, "symmetry": "A1", "area_percent_of_strongest": 70, "kinetic_energy_and_motion": "N 66%, Al 32%"}, {"frequency_cm-1": 544, "symmetry": "A2", "area_percent_of_strongest": 9, "kinetic_energy_and_motion": "N 69%, Al 24%"}, {"frequency_cm-1": 576, "symmetry": "B1", "area_percent_of_strongest": 23, "kinetic_energy_and_motion": "N 66%, Al 23%"}, {"frequency_cm-1": 593, "symmetry": "B2", "area_percent_of_strongest": 5, "kinetic_energy_and_motion": "N 45%, Si 31%, Al 22%"}, {"frequency_cm-1": 605, "symmetry": "B2", "area_percent_of_strongest": 13, "kinetic_energy_and_motion": "N 71%, Al 28%"}, {"frequency_cm-1": 610, "symmetry": "A1", "area_percent_of_strongest": 42, "kinetic_energy_and_motion": "N 57%, Si 30%"}, {"frequency_cm-1": 660, "symmetry": "B1", "area_percent_of_strongest": 16, "kinetic_energy_and_motion": "N 72%, Si 17%"}, {"frequency_cm-1": 677, "symmetry": "B1", "area_percent_of_strongest": 10, "kinetic_energy_and_motion": "N 84%, Al 15%"}, {"frequency_cm-1": 682, "symmetry": "A2", "area_percent_of_strongest": 2, "kinetic_energy_and_motion": "N 84%"}, {"frequency_cm-1": 685, "symmetry": "B2", "area_percent_of_strongest": 14, "kinetic_energy_and_motion": "N 67%, Si 24%"}, {"frequency_cm-1": 705, "symmetry": "A1", "area_percent_of_strongest": 29, "kinetic_energy_and_motion": "N 65%, Si 22%"}, {"frequency_cm-1": 705, "symmetry": "A2", "area_percent_of_strongest": 9, "kinetic_energy_and_motion": "N 84%"}, {"frequency_cm-1": 736, "symmetry": "A1", "area_percent_of_strongest": 24, "kinetic_energy_and_motion": "N 91%; stretches Si–N"}, {"frequency_cm-1": 754, "symmetry": "B2", "area_percent_of_strongest": 8, "kinetic_energy_and_motion": "N 84%; stretches Si–N"}, {"frequency_cm-1": 793, "symmetry": "A1", "area_percent_of_strongest": 27, "kinetic_energy_and_motion": "N 84%; stretches Si–N"}, {"frequency_cm-1": 809, "symmetry": "B2", "area_percent_of_strongest": 4, "kinetic_energy_and_motion": "N 86%; stretches Si–N"}, {"frequency_cm-1": 850, "symmetry": "B1", "area_percent_of_strongest": 7, "kinetic_energy_and_motion": "N 77%, Si 21%; stretches Si–N"}, {"frequency_cm-1": 867, "symmetry": "A1", "area_percent_of_strongest": 29, "kinetic_energy_and_motion": "N 89%; stretches Si–N"}, {"frequency_cm-1": 873, "symmetry": "A2", "area_percent_of_strongest": "<1", "kinetic_energy_and_motion": "N 69%, Si 31%; stretches Si–N"}, {"frequency_cm-1": 921, "symmetry": "B2", "area_percent_of_strongest": 14, "kinetic_energy_and_motion": "N 84%; stretches Si–N"}], "optical_modes_by_where_symmetry_allows_them": {"Raman": "10A2", "Raman and infrared": "13A1 + 9B1 + 13B2"}, "mean_electronic_permittivity": 4.43}, "structure": {"cell": {"a": 6.695, "b": 5.359, "c": 5.097}, "sites": [["Ca", "2a", 0, 0.17, 0], ["Al", "4b", 0.2487, 0.3364, 0.4801], ["Si", "2a", 0, 0.8059, 0.4777], ["N", "2a", 0, 0.1369, 0.5259], ["N", "2a", 0, 0.7546, 0.1369], ["N", "4b", 0.2034, 0.656, 0.6167]], "relaxed_in": "r²SCAN", "starting_structure": "a calculated one from the Alexandria database"}, "ground_state": {"method": "r²SCAN", "program": "dft", "energy_above_hull_meV_per_atom": 91, "magnetic_order": "none"}, "notes_on_the_results": {"notes": ["The line at 501 cm⁻¹ is 79% as strong as the strongest, so the calculation's error could make them change places.", "In the vibration at 497 cm⁻¹, with the largest move of an atom taken as 0.1 Å, the first-order changes of length include −0.05 to +0.05 Å for Al–N (1.87 to 1.99 Å long, and changing most at 1.99) and −0.14 to +0.14 Å for Ca–N (2.27 to 2.69 Å long, and changing most at 2.27).", "For the three strongest lines, the sites with at least 15% of the kinetic energy are: N3 (58%) and Ca (20%) in the A2 line at 497 cm⁻¹; N1 (32%), Si (30%) and Al (29%) in the A1 line at 501 cm⁻¹; N3 (41%), Al (32%) and N2 (24%) in the A1 line at 538 cm⁻¹. An element's sites are numbered in the structure's order.", "Polar modes are given at their transverse frequencies, with only the Raman area that is scattered within about 15 cm⁻¹ of those. Their longitudinal and oblique waves scatter at other frequencies, up to 971 cm⁻¹, and are left out of the lines, the total and the shares.", "The structure was relaxed with older ones. The vibrations, the Born charges and the permittivity have the older ones too."]}, "run_times": {"this_property": ["r²SCAN DFPT Γ-point phonons, permittivity and Born charges with their ground state (16 atoms, 54 k-points, further k-points of its own for the field's response): 33 s on 16 vCPUs (Intel Xeon).", "r²SCAN DFPT Raman tensors and χ⁽²⁾ with their ground state (16 atoms, 3×3×3 k-mesh, further k-points of its own for the field's response): 2.0 min on 16 vCPUs (Intel Xeon).", "Together these used 41 vCPU-minutes."]}}